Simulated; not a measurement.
{"formula": "CaMg(AsO4)F", "space_group": "C2/c", "property": "dielectric response", "method": {"name": "r²SCAN perturbation theory, at 0 K", "program": "dft", "known_error": "In our tests against measurements, in r²SCAN, electronic permittivities of main-group and closed-shell compounds were typically 4% too high (65 crystals), and static ones under 20 were 4% off (85, mostly measured at room temperature)."}, "notes": ["The indices and the reflectance, at normal incidence, hold well below the gap and above the vibrations, and the polarisability is by Clausius and Mossotti's relation. A single permittivity is a mean over directions, and the single index and the reflectance follow from the mean electronic permittivity. The principal indices are listed lowest first, and the birefringence is their spread.", "Tensors have x along a and y in the plane of a and b, and a Born tensor is that of the atom at its site's listed position, with a row for each direction of the field. An element's sites are numbered in the structure's order.", "The listed frequencies are harmonic, at Γ and transverse, with each degenerate set given once. Stability away from Γ wasn't calculated.", "The remaining notes are on the crystal's structure and ground state.", "The gap in r²SCAN is typically 20 to 30% too narrow, by our tests."], "structure": {"cell": {"a": 6.698, "b": 8.944, "c": 7.066, "beta": 113.42}, "sites": [["Ca", "4e", 0, 0.3322, 0.25], ["Mg", "4a", 0, 0, 0], ["As", "4e", 0, 0.6787, 0.25], ["O", "8f", 0.1133, 0.2151, 0.6203], ["O", "8f", 0.179, 0.438, 0.9231], ["F", "4e", 0, 0.0818, 0.25]], "relaxed_in": "r²SCAN", "starting_structure": "a measured one from the Crystallography Open Database"}, "values": {"static_permittivity": 10.3, "electronic_permittivity": 2.81, "ionic_permittivity": 7.51, "refractive_index": 1.68, "principal_refractive_indices": [1.66, 1.676, 1.695], "birefringence": 0.036, "reflectance_below_the_gap": 0.064, "electronic_polarisability_Å3_per_formula_unit": 8.73, "static_permittivity_tensor": [[9.87, 0, -3.14], [0, 7.86, 0], [-3.14, 0, 13.3]], "electronic_permittivity_tensor": [[2.77, 0, -0.02], [0, 2.87, 0], [-0.02, 0, 2.79]], "born_charges_e": [{"site": "Ca", "mean": 2.44, "tensor": [[2.45, 0, 0.04], [0, 2.58, 0], [-0.15, 0, 2.3]]}, {"site": "Mg", "mean": 2.2, "tensor": [[2.18, 0.27, 0.02], [0.17, 2.36, -0.04], [0.37, -0.15, 2.05]]}, {"site": "As", "mean": 3.21, "tensor": [[3.14, 0, -0.09], [0, 3.29, 0], [-0.04, 0, 3.21]]}, {"site": "O1", "mean": -1.7, "tensor": [[-1.84, 0.42, 0.23], [0.42, -1.66, -0.26], [0.19, -0.24, -1.59]]}, {"site": "O2", "mean": -1.62, "tensor": [[-1.54, -0.25, -0.3], [-0.22, -1.77, -0.16], [-0.33, -0.22, -1.56]]}, {"site": "F", "mean": -1.22, "tensor": [[-1.03, 0, 0.16], [0, -1.37, 0], [0.09, 0, -1.26]]}], "infrared_active_frequencies_cm-1": [97, 147, 162, 190, 219, 232, 244, 282, 289, 293, 319, 329, 337, 388, 402, 410, 441, 447, 521, 593, 799, 807, 837, 853], "permittivity_that_each_adds": [3.21, 0.09, 0.23, 0.5, 0.05, 0.23, 0.09, 0.28, 0.02, 0.68, 0.1, 0.63, 0.39, 0.11, 0.24, 0.01, 0.04, 0.12, 0.04, 0.1, 0.15, 0.1, 0.1, 0.03], "other_optical_frequencies_cm-1": [54, 118, 120, 152, 185, 216, 240, 243, 260, 264, 329, 363, 388, 435, 457, 462, 498, 803, 814, 844, 863], "highest_polar_longitudinal_frequency_cm-1": 893}, "measured": ["Measured: refractive index 1.66 (tilasite, single crystal, at 589 nm, single listed index)."], "ground_state": {"method": "r²SCAN", "program": "dft", "energy_above_hull_meV_per_atom": 0, "magnetic_order": "none"}, "notes_on_the_results": {"notes": ["Of the 7.51 that the ions add to the mean permittivity, 3.21 comes from the vibration at 97 cm⁻¹ (kinetic energy 75% Ca and 11% O), 0.68 from that at 293 cm⁻¹ (66% Mg and 33% O) and 0.63 from that at 329 cm⁻¹ (74% Mg and 20% O). The polar vibrations' mean frequency, weighted by what each adds and taken over inverse squares, is 137 cm⁻¹.", "The lowest optical vibration's kinetic energy is 61% Ca and 31% O, and the highest one's 79% O and 19% As.", "The structure's symmetry forbids piezoelectricity."]}, "run_times": {"this_property": ["r²SCAN DFPT Γ-point phonons, permittivity and Born charges with their ground state (16 atoms, 48 k-points, 48-point k-mesh for the density and further k-points of its own for the field's response): 23 s on 16 vCPUs (AMD EPYC)."]}}